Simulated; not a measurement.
{"formula": "NiCuGa2", "space_group": "Pnma", "property": "optical response and colour of a metal", "method": {"name": "r²SCAN", "program": "dft", "known_error": "In our tests on 21 metals, its reflectance near 633 nm missed the measured one by 4 percentage points in the median, but by 19 to 28 in copper, TiN and AuAl₂, and in an earlier test by 38 in VN."}, "notes": ["The spectrum is that of independent particles, without local fields or spin–orbit coupling. The free electrons' damping isn't calculated, but taken as 0.1 eV. The transitions between bands are smeared by 0.1 eV, and their lifetimes, which would smooth peaks and dips, are left out.", "A reflectance is a flat surface's at normal incidence, and the colour is that of its mirror reflection in daylight. They and ε are means over polarisations. The film is free-standing and has that mean ε, and the sunlight is AM1.5G. The sphere is far smaller than the wavelength, and a value for a range is a mean over photon energy. The dip is the lowest clear local minimum from 390 to 750 nm, and its place is only rough.", "r²SCAN puts the filled d bands of Cu too high, so any transitions from them begin too low, in a true metal by some tenths of an eV.", "The lowest plasmon is taken as the first energy at which ε₁ rises through zero with an ε₂ under 2, or under 5 if that zero is sharp. The strongest peak of energy loss can lie far higher. Over 8 eV ε₁ often grazes zero, so the plasmon can be many eV wide, and another zero could have counted. Its energy hasn't been tested against measurement."], "structure": {"cell": {"a": 5.03, "b": 3.798, "c": 10.901}, "sites": [["Ni", "4c", 0.0118, 0.25, 0.1789], ["Cu", "4c", 0.0355, 0.25, 0.4132], ["Ga", "4c", 0.1495, 0.25, 0.9532], ["Ga", "4c", 0.1773, 0.25, 0.696]], "relaxed_in": "r²SCAN", "starting_structure": "a calculated one from the Alexandria database"}, "values": {"unscreened_plasma_energy_of_free_electrons_eV": 5.56, "least_unscreened_plasma_energy_over_polarisations_eV": 4.36, "polarisation_of_plasmon_and_onset": "along b", "lowest_plasmon_eV": 15.31, "interband_onset_eV": null, "reflectance_percent": {"450 nm": 52, "550 nm": 59, "633 nm": 56, "650 nm": 55}, "permittivity_at_633_nm": {"ε1": 4.2, "ε2": 27}, "dip_in_reflectance": {"wavelength_nm": 700, "reflectance_percent": 54}, "interband_ε2": {"0.5 eV": 53, "0.75 eV": 28, "1 eV": 20, "1.25 eV": 19, "1.5 eV": 20, "2 eV": 27, "3 eV": 18, "5 eV": 10}, "colour_CIELAB": {"L*": 81, "a*": -3, "b*": 5, "C*": 6}, "sunlight_absorbed_by_an_opaque_piece_percent": 39, "daylight_through_a_10_nm_film_percent": 18, "width_of_hyperbolic_range_eV": 0.0, "absorption_of_a_small_sphere_in_water_um2_per_um3": {"400 to 700 nm": 13, "700 to 1350 nm": 5.5}, "mean_interband_ε2_from_800_to_2500_nm": 25}, "ground_state": {"method": "r²SCAN", "program": "dft", "energy_above_hull_meV_per_atom": 106, "magnetic_order": "none"}, "notes_on_the_results": {"notes": ["The free electrons' plasma energy is 5.56 eV (4.4 along a, 7.4 along b and 4.4 along c). The plasmon is given for light polarised along b, where the crystal conducts best. With the transitions between bands, the lowest plasmon lies at 15.31 eV, where that polarisation's ε₁ rises through zero and ε₂, with the free electrons' part, is 0.73.", "Up to 8 eV, the mean ε₂ of the transitions between bands has a local peak of 27 at 2.0 eV. For light polarised along b, the ε₂ of the transitions between bands is already over 1 at 0.3 eV, the lowest energy that is looked at, so no onset is given. A clear window, in which it stays under 1 just above the plasmon, is looked for only where the plasmon lies under 5 eV.", "At 633 nm, by axis, ε is 4.7 + 25i along a, −0.50 + 21i along b and 8.4 + 34i along c. Depending on the polarisation, it reflects 55% along a, 55% along b and 59% along c, a contrast of 5 points by the unrounded values.", "The absorption of a small sphere of it in water has no strong, clear peak between 0.5 and 5 eV, but rises to 52 μm² per μm³ by 5 eV. The sphere's plasmon needs ε₁ near −3.5 and a small ε₂.", "From 1.02 eV to 2.18 eV, ε₁ is negative for one polarisation and positive for another, and that is the widest of several such stretches. But to count as hyperbolic it has to be larger in size than ε₂ in both, and no such range is 0.05 eV wide. Within that stretch it comes nearest at 1.49 eV, where ε is −1.6 + 22i along a, −9.2 + 17i along b and 13 + 24i along c."]}, "run_times": {"this_property": ["r²SCAN single point with independent-particle optics (16 atoms, 288 k-points, 144-point k-mesh for the optics, 214 bands, k·p interpolation between the k-points): 4.0 min on 4 vCPUs (Intel Xeon)."]}}